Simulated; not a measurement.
{"formula": "Cu2CdGeSe3S", "space_group": "Cm", "property": "spin–orbit splittings at the band edges", "method": {"name": "r²SCAN with spin–orbit coupling", "program": "dft", "known_error": "In our tests on 11 semiconductors with no atom heavier than tellurium, r²SCAN's split-off energies were typically 5% under the measured ones (in Carrier and Wei, arXiv:cond-mat/0403409), while its gaps are usually too narrow, and its spin splittings have had only one test against measurement (Sakano et al., arXiv:1205.3005)."}, "notes": ["The bands, and so the gap, were made self-consistent with spin–orbit coupling, with no atom moved.", "Coordinates of k are in the reciprocal axes of the conventional cell.", "The remaining notes are on the crystal's structure and ground state.", "r²SCAN puts Cu's and Ag's filled d levels too high, so such a compound's gap is typically 0.6 to 1.1 eV too narrow, and can close."], "caution": "Some of these results are doubtful; see the notes after them.", "structure": {"cell": {"a": 8.055, "b": 8.073, "c": 6.76, "beta": 126.05}, "sites": [["Cu", "4b", 0, 0.2357, 0], ["Cd", "2a", 0.487, 0, 0.4784], ["Ge", "2a", 0.9992, 0, 0.4829], ["Se", "2a", 0.6307, 0, 0.2104], ["Se", "4b", 0.1312, 0.2314, 0.7571], ["S", "2a", 0.093, 0, 0.224]], "relaxed_in": "r²SCAN", "starting_structure": "a calculated one from the Open Quantum Materials Database"}, "values": {"r²SCAN_gap_without_the_coupling_eV": 0.3, "r²SCAN_gap_with_the_coupling_eV": 0.27, "valence_top_at": "near k = (0.02, 0, −0.02)", "conduction_bottom_at": "near k = (0, 0.01, 0)", "valence_split_off_energy_eV": 0.082, "valence_spin_splitting_meV": 11, "valence_spin_splitting_coefficient_α_eV_Å": 0.51, "conduction_spin_splitting_meV": 5, "conduction_spin_splitting_coefficient_α_eV_Å": 0.58}, "ground_state": {"method": "r²SCAN", "program": "dft", "energy_above_hull_meV_per_atom": 9, "magnetic_order": "none"}, "notes_on_the_results": {"notes": ["r²SCAN's gap with the coupling, 0.27 eV, is well under HSE06's with spin–orbit coupling, 0.97, which can make the spin splittings many times too large.", "Without the coupling, the valence edge at Γ has three levels within 57 meV. With it, the second pair of levels there lies 43 meV lower than the first, and the third 113 meV lower. That fits one threefold level which the crystal field has split, with a split-off energy of 82 meV, though the levels' orbitals weren't examined.", "Without the coupling, the conduction edge isn't a threefold level that lies clear of the other bands, so it gets no split-off energy.", "Spins at the valence edge: the band's two branches lie 11 meV apart. The edge lies 0.015 Å⁻¹ from Γ, where time reversal makes them meet, and 3.0 meV higher than the band there. Near Γ they part by 2αk, with a linear coefficient α of 0.51 eV Å along [1 0 0], 0.21 along [0 1 0], and next to nothing at right angles to both. The spins mix Rashba's pattern with Dresselhaus's. Their component along any one axis makes up at most 88% of their squared length, with each direction of k weighted by its splitting squared.", "Spins at the conduction edge: the band's two branches lie 4.7 meV apart. The edge lies 0.004 Å⁻¹ from Γ, where time reversal makes them meet, and 1.4 meV lower than the band there. Near Γ they part by 2αk, with a linear coefficient α of 0.58 eV Å along [0 1 0], 0.31 roughly along [1 0 1], and next to nothing at right angles to both. The spins mix Rashba's pattern with Dresselhaus's. Their component along any one axis makes up at most 78% of their squared length, with each direction of k weighted by its splitting squared."]}, "run_times": {"this_property": ["r²SCAN+SOC single point with band energies (8 atoms, 80 k-points, with a search for the band edges): 2.2 min on 16 vCPUs (AMD EPYC)."]}}